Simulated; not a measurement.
{"material": "amorphous Si₀.₆Ga₀.₄O₁.₈ on 4H-SiC", "family": "amorphous insulators on GaN and silicon carbide", "design": {"channel": "4H-SiC", "host": "Si", "guest": "Ga", "share": 0.4, "nitrogen": 0}, "what": "one cell of amorphous Si₀.₆Ga₀.₄O₁.₈", "formula": "Ga16O72Si24", "method": "Quenched from the melt with the learned potential PET-MAD, which also gave the vibrations, and relaxed with its cell in r²SCAN (our DFT code). The gap with vibrations is from one snapshot, so its difference from the gap at rest is noisy. A gap is at Γ. It passes over one filled level for every 20 anions, and up to as many empty ones that are spread over fewer than ten atoms. The optical permittivity is from r²SCAN in VASP.", "check_against_measurements": {"summary": "Barriers for holes were compared with 18 photoemission values from three groups, mostly of simple oxides on GaN. A change of insulator within one group's values was 0.63 eV off, against 1.03 eV for predicting no change, but among the metal oxides alone it was hardly better than predicting no change. Barriers for electrons failed the same check (1.6 eV off, no better than no change), and oxynitrides, the interface's own dipole and the other properties are unchecked.", "properties": {"barrier for holes": {"bar": "missed, with an error in a change of 0.63 eV, where 0.5 was allowed and predicting no change gives 1.03", "least_change_taken_as_resolved": "0.65 eV"}}, "failed": {"barrier for electrons": "an error in a change of 1.63 eV, against a bar of 0.50 and 1.60 for predicting no change"}}, "known_limit": "Against 12 measured cases on GaN and SiC, ten of this method's conduction edges were within about 0.8 eV, as often high as low. MgO's was about 3 eV too low, and that of an oxide of Al and Ti 1.5 eV too high. So a change in the barrier for electrons between insulators was no better than predicting none.", "caveats": ["By our own rule, a cell is partly crystallised if its cations' strongest Bragg peak is over half a perfect crystal's. Glassy ones have 0.15 to 0.4 of it, and some lie between.", "The hybrid's gaps of these glasses can miss those of real films by about 2 eV either way. Silica's is 9.9 eV against a measured 8.9 (Afanas'ev and Stesmans, 2000), and MgO's barriers on GaN are 2.3 eV for holes and 0.1 for electrons, against a measured 1.2 and 2.8 (Supardan and colleagues, 2019)."], "quench_ps": 13.8, "partly_crystallised": false, "density_g_cm3": 3.027, "optical_permittivity_zz": 2.464, "gap_ev": {"r2scan": 3.824, "hse06": 5.028, "dielectric_dependent_pbe0": 7.388, "dielectric_dependent_pbe0_with_vibrations": 7.252}, "cations": {"Ga": {"anions_around": 4.125, "median_bond_angstrom": 1.868}, "Si": {"anions_around": 4.0, "median_bond_angstrom": 1.615}}, "largest_force_left_ev_angstrom": 0.061, "structure_from_learned_potential": {"lattice_angstrom": [[11.747, 0.0, 0.0], [0.0, 11.747, 0.0], [0.0, 0.0, 11.747]], "sites_fractional": [["Ga", 0.1046, 0.2292, 0.3202], ["O", 0.7772, 0.0655, 0.2654], ["Si", 0.3315, 0.4182, 0.0247], ["O", 0.6186, 0.32, 0.6955], ["Si", 0.9009, 0.0486, 0.641], ["Ga", 0.9851, 0.8741, 0.0809], ["Ga", 0.9763, 0.5366, 0.3371], ["O", 0.0734, 0.5361, 0.2191], ["O", 0.6548, 0.4852, 0.3773], ["O", 0.5008, 0.7172, 0.8933], ["O", 0.4582, 0.5904, 0.3766], ["Si", 0.3219, 0.059, 0.2554], ["Si", 0.4632, 0.1909, 0.0847], ["O", 0.8987, 0.58, 0.6542], ["O", 0.8773, 0.5524, 0.8745], ["O", 0.1467, 0.0053, 0.7799], ["O", 0.9048, 0.6896, 0.3419], ["Si", 0.0896, 0.4252, 0.1407], ["O", 0.3372, 0.9426, 0.1802], ["Ga", 0.2533, 0.7992, 0.1781], ["O", 0.2873, 0.6757, 0.2575], ["O", 0.2611, 0.5167, 0.4263], ["Ga", 0.8057, 0.715, 0.2074], ["Si", 0.3552, 0.3864, 0.7764], ["O", 0.3865, 0.162, 0.1922], ["O", 0.9665, 0.0248, 0.1516], ["O", 0.4479, 0.0739, 0.0011], ["O", 0.0512, 0.3112, 0.2074], ["O", 0.403, 0.9203, 0.5578], ["O", 0.8616, 0.4378, 0.3158], ["Si", 0.9183, 0.791, 0.4355], ["Si", 0.3254, 0.6291, 0.3801], ["O", 0.5544, 0.1478, 0.8173], ["O", 0.3063, 0.7355, 0.4663], ["O", 0.8263, 0.9654, 0.7345], ["Si", 0.0123, 0.613, 0.5816], ["Ga", 0.773, 0.0006, 0.8911], ["O", 0.0049, 0.1179, 0.369], ["Si", 0.9257, 0.2037, 0.8323], ["O", 0.5931, 0.8781, 0.6662], ["O", 0.686, 0.3399, 0.964], ["O", 0.1857, 0.0929, 0.2614], ["Si", 0.1479, 0.9871, 0.6445], ["Ga", 0.7488, 0.8398, 0.6685], ["O", 0.9967, 0.7442, 0.5353], ["O", 0.7757, 0.7291, 0.7665], ["Ga", 0.3288, 0.9461, 0.9992], ["Si", 0.1845, 0.5502, 0.757], ["Si", 0.8345, 0.0748, 0.1403], ["Si", 0.5324, 0.9594, 0.5619], ["O", 0.7125, 0.8099, 0.2907], ["Ga", 0.0608, 0.9922, 0.2758], ["O", 0.214, 0.0907, 0.5885], ["O", 0.8898, 0.7605, 0.093], ["Si", 0.6726, 0.8077, 0.4181], ["Si", 0.5718, 0.5661, 0.4467], ["Ga", 0.8617, 0.0578, 0.3913], ["O", 0.3857, 0.7396, 0.6764], ["Si", 0.5179, 0.0331, 0.8831], ["O", 0.6884, 0.3672, 0.191], ["O", 0.7925, 0.9883, 0.0414], ["O", 0.3642, 0.0583, 0.3843], ["O", 0.415, 0.9464, 0.8437], ["O", 0.5495, 0.5036, 0.5691], ["O", 0.3752, 0.2563, 0.7485], ["O", 0.2651, 0.4484, 0.6818], ["O", 0.6236, 0.6924, 0.4738], ["O", 0.3026, 0.7916, 0.0257], ["O", 0.7359, 0.5825, 0.1895], ["O", 0.389, 0.5398, 0.0386], ["O", 0.0275, 0.5241, 0.4809], ["O", 0.8151, 0.0656, 0.5361], ["O", 0.2002, 0.8644, 0.6134], ["O", 0.5419, 0.0921, 0.5856], ["Si", 0.9745, 0.4561, 0.8962], ["O", 0.6007, 0.9199, 0.4491], ["O", 0.9397, 0.1666, 0.7], ["Si", 0.0975, 0.0217, 0.9061], ["Si", 0.3216, 0.8099, 0.5794], ["O", 0.1081, 0.8617, 0.1929], ["O", 0.1267, 0.6226, 0.6566], ["O", 0.6963, 0.5226, 0.7426], ["O", 0.2222, 0.4039, 0.1055], ["O", 0.0155, 0.9156, 0.9363], ["O", 0.5984, 0.1876, 0.1012], ["O", 0.819, 0.2055, 0.0959], ["O", 0.2014, 0.2753, 0.4338], ["O", 0.9488, 0.911, 0.375], ["O", 0.4224, 0.3121, 0.0384], ["O", 0.0172, 0.1378, 0.909], ["Ga", 0.3016, 0.1571, 0.4841], ["Si", 0.586, 0.4602, 0.6939], ["O", 0.793, 0.1578, 0.8559], ["O", 0.0138, 0.9812, 0.604], ["O", 0.9201, 0.3373, 0.848], ["O", 0.6272, 0.9524, 0.8876], ["Ga", 0.6654, 0.2573, 0.8388], ["O", 0.2036, 0.0335, 0.9916], ["Ga", 0.2817, 0.3939, 0.5099], ["Ga", 0.49, 0.2188, 0.6527], ["Si", 0.8127, 0.597, 0.7609], ["Ga", 0.3681, 0.6608, 0.9456], ["O", 0.0112, 0.4404, 0.0261], ["O", 0.3962, 0.2809, 0.5287], ["O", 0.4726, 0.4622, 0.7732], ["O", 0.7918, 0.8203, 0.5053], ["Ga", 0.4806, 0.8077, 0.7762], ["O", 0.0825, 0.4798, 0.8157], ["O", 0.2567, 0.6242, 0.8417], ["Si", 0.7388, 0.4705, 0.267], ["Si", 0.702, 0.2806, 0.0881], ["O", 0.2882, 0.3989, 0.8938]]}, "structure_after_r2scan": {"lattice_angstrom": [[11.895, 0.156, 0.07], [0.156, 11.55, -0.019], [0.07, -0.019, 11.746]], "sites_fractional": [["Ga", 0.104, 0.2319, 0.3207], ["O", 0.7833, 0.0689, 0.2627], ["Si", 0.3296, 0.4162, 0.0249], ["O", 0.6166, 0.3203, 0.6951], ["Si", 0.898, 0.0501, 0.6398], ["Ga", 0.9929, 0.8674, 0.0832], ["Ga", 0.9749, 0.5352, 0.3393], ["O", 0.0766, 0.5362, 0.2254], ["O", 0.6591, 0.4748, 0.3812], ["O", 0.4982, 0.7083, 0.8842], ["O", 0.4618, 0.5798, 0.3746], ["Si", 0.3215, 0.0584, 0.2582], ["Si", 0.4659, 0.1878, 0.0903], ["O", 0.8936, 0.5731, 0.6551], ["O", 0.8742, 0.5522, 0.876], ["O", 0.1481, 0.9978, 0.7763], ["O", 0.9004, 0.6878, 0.3436], ["Si", 0.0895, 0.4264, 0.1414], ["O", 0.3374, 0.9412, 0.1809], ["Ga", 0.2586, 0.7974, 0.1769], ["O", 0.2933, 0.6719, 0.2564], ["O", 0.263, 0.5374, 0.4441], ["Ga", 0.8054, 0.7158, 0.2069], ["Si", 0.3544, 0.387, 0.7753], ["O", 0.3933, 0.1598, 0.201], ["O", 0.9711, 0.0236, 0.15], ["O", 0.4503, 0.0699, 0.0071], ["O", 0.0505, 0.3097, 0.2043], ["O", 0.4023, 0.9392, 0.575], ["O", 0.8639, 0.4371, 0.3111], ["Si", 0.9131, 0.7914, 0.4358], ["Si", 0.3348, 0.6354, 0.3806], ["O", 0.5542, 0.1458, 0.8229], ["O", 0.3337, 0.7564, 0.4527], ["O", 0.8238, 0.966, 0.7321], ["Si", 0.0059, 0.6092, 0.584], ["Ga", 0.7711, 0.9986, 0.891], ["O", 0.0071, 0.1195, 0.3693], ["Si", 0.9223, 0.1995, 0.835], ["O", 0.5928, 0.8792, 0.6654], ["O", 0.6789, 0.3407, 0.9631], ["O", 0.1868, 0.0962, 0.2578], ["Si", 0.1431, 0.9882, 0.6402], ["Ga", 0.7471, 0.8417, 0.6667], ["O", 0.9862, 0.7423, 0.5382], ["O", 0.772, 0.7301, 0.766], ["Ga", 0.3303, 0.9476, 0.9989], ["Si", 0.1792, 0.5514, 0.7586], ["Si", 0.8397, 0.0732, 0.1367], ["Si", 0.5331, 0.9649, 0.5642], ["O", 0.7139, 0.8174, 0.2884], ["Ga", 0.0641, 0.9931, 0.2748], ["O", 0.1989, 0.0997, 0.5864], ["O", 0.8987, 0.7543, 0.0979], ["Si", 0.6703, 0.809, 0.4145], ["Si", 0.5744, 0.5616, 0.4456], ["Ga", 0.8652, 0.0607, 0.3891], ["O", 0.3853, 0.7423, 0.6697], ["Si", 0.5203, 0.0298, 0.8874], ["O", 0.6908, 0.3662, 0.19], ["O", 0.8034, 0.983, 0.0382], ["O", 0.355, 0.054, 0.3892], ["O", 0.419, 0.9455, 0.8461], ["O", 0.5515, 0.5071, 0.5717], ["O", 0.3789, 0.2552, 0.7443], ["O", 0.2621, 0.4488, 0.6832], ["O", 0.6252, 0.6896, 0.4654], ["O", 0.3046, 0.7914, 0.0236], ["O", 0.73, 0.5858, 0.1955], ["O", 0.3849, 0.539, 0.0368], ["O", 0.0258, 0.5187, 0.4828], ["O", 0.8163, 0.0702, 0.5339], ["O", 0.201, 0.8675, 0.597], ["O", 0.5547, 0.0983, 0.583], ["Si", 0.9742, 0.4567, 0.8999], ["O", 0.5901, 0.9183, 0.4469], ["O", 0.9351, 0.1686, 0.7006], ["Si", 0.1018, 0.013, 0.9046], ["Si", 0.3281, 0.8212, 0.5739], ["O", 0.1132, 0.8583, 0.1964], ["O", 0.1167, 0.6226, 0.6599], ["O", 0.6934, 0.5217, 0.7472], ["O", 0.2204, 0.4027, 0.1046], ["O", 0.0362, 0.8984, 0.9402], ["O", 0.6, 0.1853, 0.1025], ["O", 0.8187, 0.2042, 0.0885], ["O", 0.1993, 0.2847, 0.4308], ["O", 0.9476, 0.9104, 0.3745], ["O", 0.4212, 0.3091, 0.0423], ["O", 0.009, 0.1226, 0.9078], ["Ga", 0.2938, 0.1603, 0.4865], ["Si", 0.5843, 0.4631, 0.6968], ["O", 0.7902, 0.1575, 0.8564], ["O", 0.0106, 0.9789, 0.6046], ["O", 0.9238, 0.3343, 0.8576], ["O", 0.6298, 0.9469, 0.8938], ["Ga", 0.6605, 0.2557, 0.8384], ["O", 0.2069, 0.0386, 0.9856], ["Ga", 0.2774, 0.4013, 0.5101], ["Ga", 0.4911, 0.2254, 0.6432], ["Si", 0.8087, 0.5949, 0.7629], ["Ga", 0.3662, 0.6589, 0.9401], ["O", 0.0104, 0.4488, 0.0301], ["O", 0.391, 0.2834, 0.525], ["O", 0.4683, 0.4647, 0.7722], ["O", 0.7856, 0.8229, 0.5032], ["Ga", 0.4787, 0.8058, 0.7714], ["O", 0.0819, 0.4787, 0.82], ["O", 0.2527, 0.6263, 0.8396], ["Si", 0.7401, 0.4686, 0.2674], ["Si", 0.7003, 0.2794, 0.0855], ["O", 0.2893, 0.3954, 0.8942]]}, "run_times": ["r²SCAN and HSE06 on the channel's crystal in our DFT code (8 atoms): 8 s on 16 vCPUs (Intel Xeon).", "melt, quench and vibrations of the glass with PET-MAD, 6 runs (112 atoms): 2,393 to 4,398 s each on 4 vCPUs (AMD EPYC).", "r²SCAN relaxation of the glass in our DFT code, 6 runs (112 atoms): 117 to 2,294 s each on 16 vCPUs (AMD EPYC, Intel Xeon).", "levels of the glass in our DFT code, once with HSE06 and twice with dielectric-dependent PBE0, 6 runs (112 atoms): 257 to 358 s each on 16 vCPUs (AMD EPYC).", "melt and quench of the insulator on the channel with PET-MAD, 10 runs (292 atoms): 528 to 5,545 s each on 16 vCPUs (AMD EPYC, Intel Xeon).", "r²SCAN relaxation of the stack in our DFT code, 10 runs (388 atoms): 215 to 471 s each on 16 vCPUs (Intel Xeon)."]}